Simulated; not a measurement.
{"formula": "CaAg2InS4", "space_group": "I-42m", "property": "plasma frequency and Fermi velocity", "method": {"name": "r²SCAN", "program": "The DFT code and BoltzTraP2 26.3.1", "known_error": "In our tests on 28 metals, its plasma frequencies missed the measured ones by 13% in the median and were mostly too high, most of all in the magnets Fe and FeSn, at 1.7 and 2.6 times the measured."}, "notes": ["BoltzTraP2 interpolated the bands from 288 irreducible k-points. The sums over the Fermi surface are at 300 K, without spin–orbit coupling. The plasma frequency is Drude's, unscreened. All electrons are taken to have one mean free path λ, which isn't calculated. Correlations that make electrons heavier are left out."], "structure": {"cell": {"a": 6.975, "c": 7.267}, "sites": [["Ag", "4d", 0, 0.5, 0.25], ["Ca", "2a", 0, 0, 0], ["In", "2b", 0, 0, 0.5], ["S", "8i", 0.1984, 0.1984, 0.289]], "relaxed_in": "r²SCAN", "starting_structure": "a calculated one from the Alexandria database"}, "values": {"plasma_frequency_eV": 2.93, "rms_fermi_velocity_1e5_m_per_s": 6.74, "resistivity_times_mean_free_path_1e-16_ohm_m2": 38.9, "lowest_plasma_frequency_eV": 0.37, "highest_plasma_frequency_eV": 3.57, "resistivity_times_mean_free_path_along_best_axis_1e-16_ohm_m2": 26.1, "resistivity_times_mean_free_path_along_worst_axis_1e-16_ohm_m2": null}, "ground_state": {"method": "r²SCAN", "program": "dft", "energy_above_hull_meV_per_atom": 72, "magnetic_order": "none"}, "notes_on_the_results": {"notes": ["The plasma frequency is 3.57 eV in the ab plane and 0.37 along c, with a root mean square of 2.93. On their own k-mesh, these sums have 0.16 states per eV and atom at the Fermi level.", "The resistivity times λ is 26.1 × 10⁻¹⁶ Ω m² in the ab plane and 2300 along c, with a harmonic mean of 38.9. A product of over 999 isn't given as a value, since it is only rough, and the k-mesh's noise can make it far too low."]}, "run_times": {"this_property": ["r²SCAN single point with band energies, 2 runs (8 atoms, 256 k-points): 19 s (bands at 59 k-points) and 33 s (bands at 126 k-points) on 4 vCPUs (AMD EPYC).", "r²SCAN single point with band energies, 3 runs (8 atoms, 256 k-points): from 18 s to 22 s (both of those: bands at 320 k-points) on 16 vCPUs (AMD EPYC), summing to 59 s.", "BoltzTraP2, band interpolation and Boltzmann transport, 3 runs (8 atoms, 2 bands): from 4 s (59 irreducible k-points) to 4 s (288 irreducible k-points) on 4 vCPUs (AMD EPYC), summing to 12 s.", "Together these used 20 vCPU-minutes."]}}